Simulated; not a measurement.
{"formula": "LiZnPO4", "space_group": "Cc", "property": "the electronic and static permittivities, Born charges and optical vibrations at Γ", "method": {"name": "the dielectric response, starting from the crystal as relaxed in HSEsol", "program": "Our DFT code and perhaps", "run_in": "HSEsol", "as_run": ["Our DFT code calculated the response to a field by perturbation theory in HSEsol, for the relaxed crystal."], "by_quantity": ["birefringence: HSEsol, of the electrons alone, at long wavelengths; in size", "refractive index: HSEsol, of the electrons alone, at long wavelengths"], "in_general": "Perturbation theory gives the electronic permittivity and, except in most magnets, the Born charges. Where it can't take the ground state's functional, another stands in. Harmonic vibrations give the ions' part. Against measurements, r²SCAN's electronic permittivity was typically 5% off (HSE06's 2%), at worst 31% high or 66% low, and the top frequency 3%. Across 120 crystals, r²SCAN's static permittivity was typically 4% off below 20, and 21% above. Our DFT code gives the electrons' response and force constants. A repeat uses VASP. Our own scripts take slopes where runs give only forces or Berry phases, impose symmetry and sum rules, find the modes, and apply Gonze and Lee's formulas."}, "structure": {"cell": {"a": 17.163, "b": 9.696, "c": 17.041, "beta": 111}, "sites": [["Li", "4a", 0, 0.0306, 0], ["Li", "4a", 0.0275, 0.4397, 0.4979], ["Li", "4a", 0.0346, 0.3191, 0.7477], ["Li", "4a", 0.0663, 0.2129, 0.2495], ["Li", "4a", 0.2462, 0.2835, 0.9981], ["Li", "4a", 0.2811, 0.1935, 0.4984], ["Li", "4a", 0.2851, 0.0697, 0.7484], ["Li", "4a", 0.3156, 0.462, 0.2494], ["Zn", "4a", 0.1215, 0.2147, 0.623], ["Zn", "4a", 0.154, 0.3162, 0.1233], ["Zn", "4a", 0.1606, 0.4385, 0.373], ["Zn", "4a", 0.1865, 0.032, 0.8724], ["Zn", "4a", 0.372, 0.0346, 0.1227], ["Zn", "4a", 0.4033, 0.4312, 0.6237], ["Zn", "4a", 0.4084, 0.309, 0.8728], ["Zn", "4a", 0.4394, 0.2162, 0.3734], ["P", "4a", 0.1898, 0.0301, 0.0606], ["P", "4a", 0.2171, 0.4393, 0.5618], ["P", "4a", 0.2193, 0.31, 0.81], ["P", "4a", 0.2496, 0.2176, 0.3115], ["P", "4a", 0.4375, 0.2812, 0.0602], ["P", "4a", 0.4688, 0.1898, 0.5623], ["P", "4a", 0.4712, 0.0604, 0.8098], ["P", "4a", 0.4977, 0.469, 0.3116], ["O", "4a", 0.0103, 0.1869, 0.8242], ["O", "4a", 0.0157, 0.2527, 0.6369], ["O", "4a", 0.0447, 0.4034, 0.0769], ["O", "4a", 0.0503, 0.3539, 0.3255], ["O", "4a", 0.0756, 0.0302, 0.3011], ["O", "4a", 0.1129, 0.0345, 0.5713], ["O", "4a", 0.1393, 0.3517, 0.5487], ["O", "4a", 0.1456, 0.4087, 0.7939], ["O", "4a", 0.1717, 0.2522, 0.2348], ["O", "4a", 0.1753, 0.1857, 0.0471], ["O", "4a", 0.2003, 0.4722, 0.9826], ["O", "4a", 0.2077, 0.0314, 0.4859], ["O", "4a", 0.2035, 0.2135, 0.7346], ["O", "4a", 0.2293, 0.2187, 0.8867], ["O", "4a", 0.235, 0.463, 0.1369], ["O", "4a", 0.2356, 0.2811, 0.3881], ["O", "4a", 0.26, 0.0615, 0.3245], ["O", "4a", 0.2671, 0.0002, 0.1391], ["O", "4a", 0.2933, 0.3466, 0.5766], ["O", "4a", 0.2989, 0.3947, 0.826], ["O", "4a", 0.3277, 0.2762, 0.3002], ["O", "4a", 0.361, 0.2171, 0.0718], ["O", "4a", 0.3907, 0.1021, 0.5478], ["O", "4a", 0.3967, 0.1575, 0.7941], ["O", "4a", 0.4202, 0.4984, 0.7341], ["O", "4a", 0.4253, 0.4374, 0.0483], ["O", "4a", 0.4518, 0.2226, 0.9827], ["O", "4a", 0.4546, 0.0362, 0.2345], ["O", "4a", 0.4548, 0.2822, 0.4853], ["O", "4a", 0.4836, 0.0298, 0.3876], ["O", "4a", 0.4814, 0.4687, 0.8871], ["O", "4a", 0.485, 0.2852, 0.6384]], "relaxed_in": "HSEsol", "starting_structure": "a measured one from the Crystallography Open Database"}, "values": {"electronic_permittivity": 2.49, "static_permittivity": null, "refractive_index": 1.58, "birefringence": 0.009, "lowest_optical_vibration_at_Γ_in_cm⁻¹": null, "highest_vibration_at_Γ_without_the_longitudinal_shift_in_cm⁻¹": null, "highest_vibration_at_Γ_with_the_longitudinal_shift_in_cm⁻¹": null}, "notes_on_the_results": {"notes": ["Our DFT code calculated the response to a field by perturbation theory in HSEsol, for the relaxed crystal.", "Electronic permittivity ε∞, with the ions held: 2.49 along b, and from 2.48 to 2.51 in the plane of a and c, with a mean of 2.49. Well below the gap and above the vibrations, the mean gives a refractive index of 1.580, and the birefringence is 0.009.", "Born charges in e, as means over directions, with their range over an element's sites: Li +1.06 to +1.08, Zn +2.10 to +2.11, P +3.33 to +3.35, O −1.66 to −1.60.", "The run for the vibrations at Γ was stopped at our time limit, so neither they nor the static permittivity are given."]}, "run_times": {"this_calculation": ["Our DFT code, HSEsol DFPT Γ-point phonons with their ground state, unfinished (112 atoms, 3 k-points): 20 h on 32 vCPUs (AMD EPYC).", "Our DFT code, HSEsol single point (112 atoms, 3 k-points): 14 min on 16 vCPUs (AMD EPYC).", "Our DFT code, HSEsol DFPT permittivity and Born charges with their ground state (112 atoms, 3 k-points): 45 min on 32 vCPUs (Intel Xeon).", "Together these used 668 vCPU-hours."]}}